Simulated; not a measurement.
{"formula": "Y6Al2Bi", "space_group": "Immm", "property": "magnetic ground state among collinear orders", "method": {"name": "r²SCAN", "program": "dft", "known_error": "On metals with no moment on V to Ni or in an f shell in our tests, it told rightly whether a magnet has a net moment or is an antiferromagnet in 4 of 7, gave moments to 7 of 18 that have no magnetic order, and made weak magnets' moments several times too large. Its competing phases and elements may have used any of our builds. Put on one zero, their energies agreed within 0.13 meV per atom in nine of ten, but about one magnetic run in fifty ended in another state."}, "notes": ["The moments are spins alone, and a site's is that within a sphere whose radius is about 0.4 of its atom's shortest bond.", "A label such as Y1 counts that element's sites, in the structure's order.", "The values with spin–orbit coupling rest on a further run, with no atom moved and the spins started along c. All the others leave it out.", "r²SCAN can give a metal moments that are too large, or that the real one lacks, and can choose the wrong order."], "caution": "Some of these results are doubtful; see the notes after them.", "structure": {"cell": {"a": 9.603, "b": 9.743, "c": 11.062}, "sites": [["Y", "8l", 0, 0.2002, 0.1777], ["Y", "8m", 0.3006, 0, 0.2405], ["Y", "8n", 0.3103, 0.2837, 0], ["Al", "4e", 0.1431, 0, 0], ["Al", "4i", 0, 0, 0.3819], ["Bi", "2b", 0, 0.5, 0.5], ["Bi", "2d", 0.5, 0, 0.5]], "relaxed_in": "r²SCAN", "starting_structure": "a calculated one from the Alexandria database"}, "values": {"magnetic_order": "antiferromagnetic", "kind_of_order_is_decided_in_this_method": true, "net_moment_μB_per_formula_unit": 0.0, "site_moments_μB": {"Y1": [0.22, -0.22], "Y2": [0.27, -0.27], "Y3": [0.22, -0.22], "Bi2": [0.09, -0.09]}, "with_spin_orbit": {"sizes_of_spin_moments_μB": {"Y": 0.23}}, "without_it_on_the_same_k_points": {"sizes_of_spin_moments_μB": {"Y": 0.23}}, "list_of_orders": [{"order": "the ground state's order (spins opposed in all of the Y1–Y2 pairs at 3.53 Å, none at 3.62 Å, all of the Y2–Y3 pairs at 3.82 Å and all of the Y2–Y2 pairs at 4.96 Å)", "energy_meV_per_magnetic_atom": -9.1}, {"order": "spins opposed in half of the Y1–Y2 pairs at 3.53 Å, none at 3.62 Å, half of the Y2–Y3 pairs at 3.82 Å and half of the Y2–Y2 pairs at 4.96 Å", "energy_meV_per_magnetic_atom": -3.7}, {"order": "parallel spins (0.2 μB on only 1/3 of the Y)", "energy_meV_per_magnetic_atom": 0}]}, "ground_state": {"method": "r²SCAN", "program": "dft", "energy_above_hull_meV_per_atom": 61}, "notes_on_the_results": {"notes": ["By their coarse meshes of k-points, the list's energies can be several meV off.", "Spins are opposed in all of the Y1–Y2 pairs at 3.55 Å and in none at 3.61 Å.", "This is the lowest state found from 18 collinear starts. The list's distances and energies, per Y, are from rougher runs with fewer k-points, on the structure relaxed from parallel spins. With the two compared states relaxed and with the full k-points, this state lies 10.8 meV per Y below parallel spins. The list leaves out further states, from +3.2 up."]}}